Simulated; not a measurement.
{"formula": "LiTl3U2S6", "space_group": "C2/m", "property": "electric field gradients and quadrupole couplings", "method": {"name": "r²SCAN+rVV10", "program": "dft", "known_error": "In our tests on 74 crystals, none a known magnet or with a U, 83 quadrupole couplings lay typically 10% from the measured ones, but small ones can be far off, and in four salts with nearly degenerate d orbitals Fe's Mössbauer splittings were mostly 1.6 to 3 times too large."}, "notes": ["The gradients are for atoms at rest. Vzz is the tensor's principal value of largest size. A coupling is the size of eQVzz/h, for the isotope's tabulated quadrupole moment Q (Stone, IAEA, INDC(NDS)-0833, 2021). A site's number counts its element's sites in the structure's order.", "Spin–orbit coupling is left out, which can move the gradients at and beside Tl and U. In our tests it moved some heavy elements' by next to nothing, and Bi's in Bi₂Se₃ by over half.", "We haven't compared a gradient at Tl1 and Tl2 with measurement, so the known error doesn't cover it.", "The gradients are those of the magnetic state, whose order, uneven filling of the orbitals or slight distortion can give a site a gradient or an asymmetry that the structure's symmetry forbids. Where it makes a site's atoms differ, the largest is given. An NQR line leaves out the hyperfine field of that order, which would split it.", "The remaining notes are on the crystal's structure and ground state.", "A partly filled 5f shell has several states in r²SCAN, and a calculation can end in one that is up to 0.1 eV per atom above the lowest, with another gap and another ranking of the magnetic orders.", "The ground state's moments on uranium are the spins alone, without the orbital moments that spin–orbit coupling brings. The real moments on uranium, and their order, may be quite different, or they may vanish.", "r²SCAN puts the filled 5f levels of uranium too high and the empty ones too low, which can close a gap.", "The ground state's two gaps alone don't show whether spin–orbit coupling has inverted the bands.", "r²SCAN+rVV10 can give a metal moments that are too large, or that the real one lacks, and can choose the wrong order."], "caution": "Some of these results are doubtful; see the notes after them.", "structure": {"cell": {"a": 6.895, "b": 11.962, "c": 7.759, "beta": 106.88}, "sites": [["Li", "2a", 0, 0, 0], ["Tl", "2d", 0, 0.5, 0.5], ["Tl", "4h", 0, 0.16, 0.5], ["U", "4g", 0, 0.3332, 0], ["S", "4i", 0.2788, 0, 0.8076], ["S", "8j", 0.2408, 0.1746, 0.2027]], "relaxed_in": "r²SCAN+rVV10", "starting_structure": "a calculated one from the Alexandria database"}, "values": {"sites": {"Li": {"Vzz_1e21_V_per_m2": -0.03}, "Tl1": {"Vzz_1e21_V_per_m2": -8.94, "asymmetry": 0.19}, "Tl2": {"Vzz_1e21_V_per_m2": -7.44, "asymmetry": 0.37}, "U": {"Vzz_1e21_V_per_m2": null}, "S1": {"Vzz_1e21_V_per_m2": 1.58, "asymmetry": 0.55, "isotope": "33S", "quadrupole_coupling_size_MHz": 2.65, "highest_NQR_line_MHz": 1.39}, "S2": {"Vzz_1e21_V_per_m2": 1.63, "asymmetry": 0.84, "isotope": "33S", "quadrupole_coupling_size_MHz": 2.73, "highest_NQR_line_MHz": 1.52}}}, "ground_state": {"method": "r²SCAN+rVV10", "program": "dft", "energy_above_hull_meV_per_atom": 5, "magnetic_order": "antiferromagnetic", "kind_of_order_is_decided_in_this_method": false}, "notes_on_the_results": {"notes": ["In 10²¹ V/m², Vzz comes out as +5.29 (asymmetry 0.27) at U. That isn't given as a value, since the f shell may be partly filled, and this calculation can't be relied on for which of its orbitals are filled.", "At Tl1, Tl2, S1 and S2, a coarser mesh of k-points may change the gradient by up to a quarter, or by 0.04 × 10²¹ V/m² where it is small.", "At Li the asymmetry comes out as 0.89, with Vzz at 14° to its shortest bond (to S), and 7Li's coupling and highest NQR line as 0.026 and 0.015 MHz. Only Vzz is given as a value, and it shows only that the gradient is near zero, since in a metal so small a one may be mostly the k-mesh's noise.", "Where the asymmetry is near 1, Vzz's sign and axis say little.", "The remaining notes are on the crystal's structure and ground state.", "The magnetic order is undecided, since the lowest states are too close to rank with confidence.", "The ground state's bands, in r²SCAN+rVV10, touch or overlap only slightly, and that functional can close a real gap."]}, "run_times": {"this_property": ["r²SCAN+rVV10 single point with electric field gradients, 2 runs (24 atoms, spin-polarised): 1.7 min (147 k-points) and 7.8 min (324 k-points) on 16 vCPUs."]}}